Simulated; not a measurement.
{"formula": "Sr2Rh3ZnSb4", "space_group": "P-4m2", "property": "relaxed structure and formation energy", "method": {"name": "r²SCAN", "program": "dft", "known_error": "On compounds other than oxides and halides in our tests, it missed measured formation enthalpies by 0.06 eV per atom and volumes by 1.6% on average. Its competing phases and elements may have used any of our builds. Put on one zero, their energies agreed within 0.13 meV per atom in nine of ten, but about one magnetic run in fifty ended in another state."}, "notes": ["A learned potential took the relaxation's first steps, and DFT finished it. No distortion of lower symmetry was looked for, except any that an order of spins or orbitals brings, so the crystal may be unstable against one.", "The values with spin–orbit coupling rest on a further run, with no atom moved. All the others leave it out.", "The hull is built from a list of measured and predicted phases of these elements, in the same method. Most of those were relaxed by a learned potential and then loosely by DFT, which in a few left the potential's cell as it was.", "In our tests the cohesive energies of 22 transition metals missed by 0.4 eV per atom on average, and a compound carries its elements' errors in proportion.", "The states at the Fermi level are averaged over about 0.1 eV.", "A label such as Rh1 counts that element's sites, in the structure's order.", "Our list of phases has no other structure of this formula, so none was compared."], "structure": {"cell": {"a": 4.596, "c": 10.696}, "sites": [["Sr", "2g", 0, 0.5, 0.2497], ["Rh", "1a", 0, 0, 0], ["Rh", "2g", 0, 0.5, 0.6181], ["Zn", "1b", 0.5, 0.5, 0], ["Sb", "1c", 0.5, 0.5, 0.5], ["Sb", "1d", 0, 0, 0.5], ["Sb", "2g", 0, 0.5, 0.8647]], "relaxed_in": "r²SCAN", "before_relaxation": {"source": "a calculated one from the Alexandria database", "space_group": "P-4m2", "cell": {"a": 4.612, "c": 10.849}, "sites": [["Sr", "2g", 0, 0.5, 0.248], ["Rh", "1a", 0, 0, 0], ["Rh", "2g", 0, 0.5, 0.6207], ["Zn", "1b", 0.5, 0.5, 0], ["Sb", "1c", 0.5, 0.5, 0.5], ["Sb", "1d", 0, 0, 0.5], ["Sb", "2g", 0, 0.5, 0.8642]]}}, "values": {"formation_energy_eV_per_atom": -0.706, "energy_above_hull_meV_per_atom": 73, "cohesive_energy_eV_per_atom": 3.86, "band_gap_eV": 0.0, "states_at_fermi_level_per_eV_per_atom": 0.44, "unenhanced_sommerfeld_coefficient_mJ_per_K2_per_mol_of_atoms": 1.04, "density_g_per_cm3": 7.62, "volume_Å3_per_atom": 22.59, "magnetic_order": "none", "formation_energy_with_spin_orbit_eV_per_atom": -0.702, "band_gap_with_spin_orbit_eV": 0.0, "states_at_fermi_level_with_spin_orbit_per_eV_per_atom": 0.44, "dimensions_of_bonding": 3, "is_polar": false, "nearest_neighbours_Å": {"Rh–Sb": 2.62, "Zn–Sb": 2.72, "Sr–Sb": 3.47}, "neighbours": {"Sr": "8 Sb (4 at 3.47 and 4 at 3.53 Å), 6 Rh (2 at 3.52 and 4 at 3.54 Å) and 2 Zn at 3.52 Å [1 more Sb at 4.12 Å]", "Rh1": "4 Sb at 2.72 Å, 4 Zn at 3.25 Å and 4 Sr at 3.52 Å", "Rh2": "5 Sb (4 at 2.62 and 1 at 2.64 Å) and 4 Sr at 3.54 Å", "Zn": "4 Sb at 2.72 Å, 4 Rh at 3.25 Å and 4 Sr at 3.52 Å", "Sb1 and Sb2": "4 Rh at 2.62 Å, 4 Sb at 3.25 Å and 4 Sr at 3.53 Å", "Sb3": "3 Rh (1 at 2.64 and 2 at 2.72 Å), 2 Zn at 2.72 Å and 4 Sr at 3.47 Å [1 more Sr at 4.12 Å]"}, "lowest_mixture_of_other_formulas": [{"formula": "Sr5Sb4", "space_group": "Cmce", "share_of_atoms": 0.36, "formation_energy_eV_per_atom": -1.251, "structure_is_by_analogy": true}, {"formula": "Rh4Zn3Sb", "space_group": "I4/mmm", "share_of_atoms": 0.267, "formation_energy_eV_per_atom": -0.509, "structure_is_from": "Alexandria"}, {"formula": "RhSb", "space_group": "Pnma", "share_of_atoms": 0.253, "formation_energy_eV_per_atom": -0.524, "structure_is_from": "the Materials Project"}, {"formula": "RhSb2", "space_group": "P2_1/c", "share_of_atoms": 0.12, "formation_energy_eV_per_atom": -0.505, "structure_is_from": "the Materials Project"}], "energy_above_that_mixture_meV_per_atom": 73}, "notes_on_the_results": {"notes": ["The formation energy is relative to fcc Sr (ferromagnetic in r²SCAN, unlike the real metal; the moments lower that metal by about 8 meV per Sr atom), fcc Rh, hcp Zn and rhombohedral Sb.", "No lower state came from starting with parallel or opposed spins."]}, "run_times": {"relaxation_and_ground_state": ["The learned potential PET-MAD, first guess at the structure, which DFT may not use (10 atoms): 10 s on 4 vCPUs (Intel Xeon).", "r²SCAN single point, 8 runs: from 23 s (10 atoms, 144 k-points, light settings) to 66 s (20 atoms, 72 k-points, spin-polarised, light settings) on 4 vCPUs (Intel Xeon), summing to 5.6 min.", "r²SCAN single point (20 atoms, 72 k-points, spin-polarised, light settings): 16 s on 16 vCPUs (AMD EPYC).", "r²SCAN relaxation (10 atoms, 192 k-points, 5 steps): 11 s on 16 vCPUs (AMD EPYC).", "r²SCAN single point with band energies (10 atoms, 196 k-points, bands at 121 k-points): 36 s on 16 vCPUs (Intel Xeon).", "r²SCAN single point with density of states (10 atoms, 147 k-points, 1,176-point k-mesh for the density of states): 19 s on 16 vCPUs (Intel Xeon).", "r²SCAN+SOC single point with density of states (10 atoms, 147 k-points, 1,176-point k-mesh for the density of states): 69 s on 16 vCPUs (Intel Xeon).", "Together these used 63 vCPU-minutes."]}}